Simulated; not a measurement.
{"formula": "Cu3AsS4", "space_group": "Pmn2_1", "property": "barrier to an ion's migration", "of": {"ion": "Cu", "charge": 1, "mechanism": "vacancy", "path": "the easiest that leads in all three directions"}, "method": {"name": "r²SCAN in a supercell, on paths from nudged elastic bands in the learned potential PET-MAD", "program": "The DFT code, with UPET 0.3.1 and ASE 3.30 for the paths", "known_error": ""}, "notes": ["The barrier is the least energy, above the lowest form of one isolated vacancy, at which the hops that were found join into one network in three directions. The energy to make the vacancy, its binding to other defects, and zero-point motion are left out.", "The potential's own figures, the neighbours at the saddle and the size corrections come from structures that the learned potential PET-MAD relaxed and DFT didn't. The potential was trained on r²SCAN, and has no notion of charge.", "Each energy has its own size correction, for the strain between the defect and its periodic copies, which the potential finds in a cell of 256 atoms.", "The limiting hop is that of DFT's path, and needn't be the one that sets the potential's own barrier.", "An element's sites are numbered in the order in which the structure lists them.", "The search follows a limited number of forms and hops, and can miss a lower path.", "Fixed settings of the search for hops, unless a run says otherwise: BFGS relaxes the defect's forms to 0.015 eV/Å or for 150 steps, whichever comes first. Each hop is first relaxed halfway along, in up to 5 of the roomiest ways past the atoms in between. Only hops that may bear on a barrier, and a few more, get a band, by one of those ways. Another way gets one only if its middle lies below that band's top, so a lower way can be missed. A band starts with 5 to 9 images between its ends, and has springs of 1 eV/Å² and the improved tangent. FIRE moves it to 0.3 eV/Å or for 25 steps, and then, with its top image climbing and looser limits for the others, to 0.04 eV/Å or for 80 steps. A band that passes a resting place is split there. A top image that hasn't settled is then moved on its own, by BFGS. A hop is given up if its ends relax to other places, if over 0.12 eV/Å is left on its top image, or if an atom jumps over 2.2 Å between images. In a larger cell BFGS relaxes each form and saddle to 0.01 eV/Å or for 110 steps, with a saddle kept from moving along its unstable mode, or along its band if none is found. It counts as lost there if its fastest atom's distance to one of its 4 nearest neighbours changes by over 0.3 Å. Any band still running 120 minutes into the search is stopped, and so is any relaxation at 180 minutes.", "Fixed settings of the denser bands in PET-MAD: up to 12 hops that still have no saddle, and may decide the easiest path or the barrier that was asked for, get such bands from two starts, and keep the lower. Those have 7 to 35 images between their ends, whatever number the run has set, and springs of 5 eV/Å². FIRE moves them whole for up to 250 steps, and only then do their top images climb, by BFGS. They are given up 220 minutes into the search, and in this potential the search's other two limits on time are 180 minutes longer than usual.", "Fixed settings of DFT's correction of a hop: it takes up to 10 quasi-Newton steps, which start from the potential's force constants and move no atom over 0.2 Å. They end once the next is predicted to change the energy by under 0.02 eV, or 0.06 after the last that is allowed, and that change is added. A saddle whose first forces reach 0.15 eV/Å (rms) is also tested by a step off it, if any step is left.", "The remaining notes are on the crystal's structure and ground state.", "r²SCAN puts Cu's and Ag's filled d levels too high, so such a compound's gap is typically 0.6 to 1.1 eV too narrow, and can close."], "structure": {"cell": {"a": 7.373, "b": 6.407, "c": 6.127}, "sites": [["Cu", "2a", 0, 0.1595, 0], ["Cu", "4b", 0.2494, 0.3285, 0.5047], ["As", "2a", 0, 0.83, 0.498], ["S", "2a", 0, 0.1575, 0.3719], ["S", "2a", 0, 0.8268, 0.8646], ["S", "4b", 0.2489, 0.6626, 0.3747]], "relaxed_in": "r²SCAN", "starting_structure": "a measured one from the Crystallography Open Database"}, "values": {"barrier_in_all_three_directions_eV": 0.86, "hops_calculated_in_DFT": [{"between": "Cu2 and Cu2", "length_Å": 3.77, "direction": "in the bc plane", "saddle_above_the_lowest_form_eV": 0.81}, {"between": "Cu1 and Cu2", "length_Å": 3.76, "saddle_above_the_lowest_form_eV": 0.84}, {"between": "Cu1 and Cu2", "length_Å": 3.63, "direction": "along ⟨120⟩", "saddle_above_the_lowest_form_eV": 0.86}], "energy_above_the_lowest_form_eV": {"Cu1": 0.0, "Cu2": 0.01}, "neighbours_of_the_moving_ion": {"at_the_limiting_saddle": "2 S at 2.20 to 2.40 Å, 3 more S at 2.58 to 2.73 Å and 1 As at 2.76 Å", "nearest_other_atom_there": "As at 3.32 Å", "nearest_S_there_had_they_not_moved": "1.98 to 2.52 Å", "nearest_S_when_it_is_on_its_lattice_site": "4 at 2.28 Å"}, "size_correction_in_the_barrier_eV": -0.01, "by_the_learned_potential_alone": {"barrier_in_all_three_directions_eV": 0.89, "energies_along_the_limiting_hop_without_size_correction_eV": [0.0, 0.19, 0.48, 0.76, 0.88, 0.73, 0.45, 0.2, 0.03], "limiting_hop_bows_by_Å": 0.7}}, "ground_state": {"method": "r²SCAN", "program": "dft", "energy_above_hull_meV_per_atom": 24, "magnetic_order": "none"}, "notes_on_the_results": {"notes": ["The supercell has 64 atoms and repeats every 11.5 Å, with the crystal's lattice held. The vacancy is made by removing Cu⁺, against a uniform background charge, so no polaron goes with it. The crystal's gap is too narrow to tell whether the vacancy keeps that charge, or passes some of it to the bands.", "As the potential relaxes it, without DFT, the vacancy is lowest at Cu1. It is 0.02 eV higher at Cu2.", "For the lowest vacancy, the limiting saddle and the other form, DFT's energy is that of a structure which the potential relaxed and DFT didn't, since DFT's forces on it were already small.", "On the potential's vacancy and saddle, r²SCAN found forces of 0.04 eV/Å (rms), for which the change from relaxing, under 0.02 eV, was only estimated.", "Of 11 candidate hops, the potential has a finished band for 9. With no correction for the cell's size, it has the limiting hop's top at 0.88 eV. The lowest hops that this calculation left to the potential are one from Cu2 to Cu2, of 3.69 Å along a, with its top at 0.86 eV; one from Cu1 to Cu2, of 3.71 Å, at 0.91 eV; one from Cu1 to Cu2, of 3.77 Å along ⟨120⟩, at 0.95 eV. Those with no finished band include one from Cu2 to Cu2, of 5.27 Å, whose roughly relaxed middle lies at 1.37 eV.", "The easiest path, which crosses the crystal in the ac plane, takes 0.81 eV, by a calculation that rests partly on structures which only the potential relaxed.", "In the supercell the potential has 0.89 eV for the saddle that limits its own easiest path, and on the same structures, with no atom moved, a second potential, PET-OMat, has 0.88 eV."]}, "run_times": {"this_property": ["The learned potential PET-MAD, relaxations and nudged elastic bands for a vacancy's hops, then single points of the smaller cell in PET-OMat (63 atoms, at least 9 paths, minima and saddles relaxed again with 255 atoms): 4.0 min on 16 vCPUs (AMD EPYC).", "The learned potential PET-MAD, finite-difference Hessian to precondition DFT's steps, 5 runs (63 atoms): 47 to 60 s each on 4 vCPUs (AMD EPYC), summing to 4.4 min.", "r²SCAN single point (63 atoms, 4 k-points, charged cell): 37 s on 4 vCPUs (AMD EPYC).", "r²SCAN single point, 6 runs (63 atoms, 4 k-points, charged cell): 12 to 16 s each on 16 vCPUs (AMD EPYC), summing to 84 s.", "Together these used 1.8 vCPU-hours."]}}